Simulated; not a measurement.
{"formula": "Cd(NH2)I", "space_group": "Pmma", "property": "electric field gradients and quadrupole couplings", "method": {"name": "r²SCAN+rVV10", "program": "dft", "known_error": "In our tests on 74 crystals, 83 quadrupole couplings of various elements lay typically 10% from the measured ones, and within 25% four times in five, though small ones can be far off."}, "notes": ["The gradients are for atoms at rest. Vzz is the tensor's principal value of largest size. A coupling is the size of eQVzz/h, for the isotope's tabulated quadrupole moment Q (Stone, IAEA, INDC(NDS)-0833, 2021).", "Spin–orbit coupling is left out, which can move the gradients at and beside I. In our tests it moved some heavy elements' by next to nothing, and Bi's in Bi₂Se₃ by over half.", "Our tests had no ²H, and no ¹⁴N in a molecule. Where water or a CH₃, NH₃ or NH₄ group turns, a measured coupling is an average, and can be far smaller.", "The remaining notes are on the crystal's structure and ground state.", "The gap in r²SCAN+rVV10 is typically 20 to 30% too narrow, by our tests."], "caution": "Some of these results are doubtful; see the notes after them.", "values": {"sites": {"Cd": {"Vzz_1e21_V_per_m2": -32.2, "asymmetry": 0.06}, "N": {"Vzz_1e21_V_per_m2": 3.3, "asymmetry": 0.75, "isotope": "14N", "quadrupole_coupling_size_MHz": 1.63, "highest_NQR_line_MHz": 1.53}, "H": {"Vzz_1e21_V_per_m2": 3.58, "asymmetry": 0.07, "isotope": "2H", "quadrupole_coupling_size_MHz": 0.248, "highest_NQR_line_MHz": 0.19}, "I": {"Vzz_1e21_V_per_m2": 5.35, "asymmetry": 0.91, "Vzz_axis": "along b", "isotope": "127I", "quadrupole_coupling_size_MHz": 89.0, "highest_NQR_line_MHz": 23.9}}}, "structure": {"cell": {"a": 6.828, "b": 4.448, "c": 6.067}, "sites": [["Cd", "2a", 0, 0, 0], ["N", "2e", 0.25, 0, 0.2134], ["H", "4k", 0.25, 0.1815, 0.316], ["I", "2f", 0.25, 0.5, 0.7367]], "relaxed_in": "r²SCAN+rVV10", "starting_structure": "a calculated one, made by putting other elements into a structure from the Materials Project or the Crystallography Open Database and relaxing it with the learned potential PET-OMat"}, "ground_state": {"method": "r²SCAN+rVV10", "program": "dft", "energy_above_hull_meV_per_atom": 11, "magnetic_order": "none"}, "notes_on_the_results": {"notes": ["By Löwdin's projections, I's p orbital along the axis of Vzz holds 1.88 electrons, and the two across it 1.90 each on average. These counts move charge from anions to cations, so they compare only between sites with like neighbours, and to about 0.03 electron. In our tests an imbalance of under 0.2 electron followed the gradient poorly.", "Where the asymmetry is near 1, Vzz's sign and axis say little."]}, "run_times": {"this_property": ["r²SCAN+rVV10 single point with electric field gradients (10 atoms, 192 k-points): 22 s on 4 vCPUs (Intel Xeon).", "r²SCAN+rVV10 single point (10 atoms, 192 k-points): 23 s on 4 vCPUs (Intel Xeon).", "Together these used 3.0 vCPU-minutes."]}}